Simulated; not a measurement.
{"formula": "MgAuAs", "space_group": "F-43m", "property": "plasma frequency and Fermi velocity", "method": {"name": "r²SCAN", "program": "The DFT code and BoltzTraP2 26.3.1", "known_error": "In our tests on 28 metals, its plasma frequencies missed the measured ones by 13% in the median and were mostly too high, most of all in the magnets Fe and FeSn, at 1.7 and 2.6 times the measured."}, "notes": ["BoltzTraP2 interpolated the bands from 120 irreducible k-points. The sums over the Fermi surface are at 300 K, without spin–orbit coupling. The plasma frequency is Drude's, unscreened. All electrons are taken to have one mean free path λ, which isn't calculated. Correlations that make electrons heavier are left out."], "values": {"plasma_frequency_eV": 2.93, "rms_fermi_velocity_1e5_m_per_s": 7.54, "resistivity_times_mean_free_path_1e-16_ohm_m2": 43.9}, "structure": {"cell": {"a": 6.222}, "sites": [["Mg", "4a", 0, 0, 0], ["Au", "4c", 0.25, 0.25, 0.25], ["As", "4b", 0.5, 0.5, 0.5]], "relaxed_in": "r²SCAN", "starting_structure": "a calculated one, made by putting other elements into a structure from the Materials Project or the Crystallography Open Database and relaxing it with the learned potential PET-OMat"}, "ground_state": {"method": "r²SCAN", "program": "dft", "energy_above_hull_meV_per_atom": 43, "magnetic_order": "none"}, "notes_on_the_results": {"notes": ["On their own k-mesh, these sums have 0.12 states per eV and atom at the Fermi level."]}, "run_times": {"this_property": ["r²SCAN single point with band energies, 3 runs (3 atoms, 9×9×9 k-mesh): from 7 s (bands at 56 k-points) to 13 s (bands at 320 k-points) on 4 vCPUs (AMD EPYC), summing to 28 s.", "BoltzTraP2, band interpolation and Boltzmann transport, 2 runs (3 atoms, 3 bands): 7 s (56 irreducible k-points) and 7 s (120 irreducible k-points) on 4 vCPUs (Intel Xeon).", "Together these used 2.8 vCPU-minutes."]}}